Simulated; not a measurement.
{"title": "A matched pair for the selective deposition of Mo: MoOCl₄, with no inhibitor, on Mo(110) and on crystalline HfO₂", "precursor": "MoOCl₄ [tetrachlorooxomolybdenum]", "co-reactant": "H₂ [hydrogen]", "series": ["Selective deposition: each precursor, with no inhibitor, on two surfaces. The first is bare Mo(110), and the second is hydroxylated monoclinic HfO₂(-111), with 2.3 terminal OH and 2.3 bridging OH per nm²", "Selective deposition: MoOCl₄ [tetrachlorooxomolybdenum], with no inhibitor, on two surfaces. The first is bare Mo(110), and the second is each member in turn"], "method": "Plane-wave PAW DFT, on periodic slabs. Learned potentials quenched any glass and proposed the poses and paths, and r²SCAN+rVV10 refined the lowest, so it gives the structures, bond lengths and charges. The other functionals' energies are single points on those structures, with hybrids only where the slab has a gap. A lower pose or path may exist, and only a few sorts of first reaction were searched.", "known_errors": "Such calculations failed our test of whether they predict a measured selectivity. A kinetic rule, which we fixed beforehand, turned their energies into a call of growth on one surface, on the other, or with no selectivity. It was right for 22 of 50 published cases (44%), where always saying “no selectivity” is right for 25. Of the 25 selective cases it got 6 and had 3 backwards, and it called 9 of the other 25 selective. Where all the functionals agreed it was right for 19 of 38. On 24 further cases it got 11, as does that same guess. This tests the slabs, the energies and that rule together, and says nothing of any one energy's accuracy. The simpler comparisons of rates that are given here weren't tested themselves, and neither they nor the methods' agreement should be read as a forecast of whether or where a film grows. Each surface is one small, ideal patch, which is taken to stay as it is. A rate is that of the most reactive site that was found, however scarce, so a face with few such sites can seem as reactive as one with many. Steps, grain boundaries, dirt, later reactions, the precursor's decomposition in the gas and the growth of nuclei are left out, so a ratio of first steps' rates isn't a film's selectivity. This method's transition states missed our check against measurements: r²SCAN+rVV10 put 18 of 19, mostly of small molecules on silicon and metals, lower against the gas than experiments do, and was off by 0.38 eV on average (76% of their mean size, or 3.7 decades in a rate at 250 °C), and rev-vdW-DF2 by 0.30 eV (59%). A second check judged r²SCAN+rVV10's mean errors by pass marks that we fixed beforehand. Its measurements are mostly of small molecules, and its desorptions mostly of weakly bound ones, near 200 K. The 55 free-energy barriers to desorption from metals were 22% off, mostly too high, which passes, but is no better than guessing one value for all (rev-vdW-DF2 was 30% off, mostly too low, and misses). Without Au and Ag r²SCAN+rVV10's error is 32%, which would miss. The 31 on bare oxides and graphite were 18% off, which passes (rev-vdW-DF2 was 29% off, and misses). The 20 prefactors of desorption were 1.5 decades off, mostly too high, which only just passes, but is no better than guessing one value for all. The 16 free-energy barriers to a first reaction on metals were 26% off, mostly too low, which misses (rev-vdW-DF2 was 26% off, mostly too low, and misses). The 14 free-energy barriers to a layer's decomposition on metals were 51% off, mostly too high, which misses, and is no better than guessing one value for all (rev-vdW-DF2 was 50% off, and misses). The worst was four times too high, in a perfect layer that left its fragments no free site, and 3 more layers gave no value. The 10 chances that a precursor reacts at a collision were 4.2 decades off, too high in 8, which misses, and is no better than guessing one value for all (rev-vdW-DF2 was 4.0 decades off, too high in 8, and misses). About half of those references are our estimates from the dose that saturates a face, whereas the calculation is for its best site. The 12 chances that H₂ or CH₄ reacts at a collision with a metal were 1.6 decades off, too high in 12, which passes (rev-vdW-DF2 was 1.0 decades off, too high in 10, and passes). The 43 full layers' densities were 27% off, which misses. On metals the outcome was right for 42 of 43 molecules that react on heating, and 18 of 27 that leave whole, which misses. Another 5 of its slowest cases hadn't ended. No rate was checked for a precursor of Mo, Ru or Hf, on a native oxide, or for any precursor on a layer.", "definitions": "Energies are electronic ones, in eV, with no zero-point term. A binding energy, a top and a reaction energy count from the surface and the molecule apart, and are negative where they lie lower. A reaction's top is its highest saddle, or what stands in for one, and its products may lie higher still. Its barrier is that top above the whole molecule's bound state, as it's given. No barrier was searched between that state and the gas or a path's start, so the desorption barrier is taken as the binding's size. A reaction's values are those of the site where its path was followed, and its product may lie lower at another. A table of the fastest reaction's rates takes each method's own fastest at each temperature. A star marks what is bound to the surface, and ·H a molecule or ligand that has taken up a hydrogen.", "rates": {"about": "Rates are by transition-state theory, from each named method's energies on r²SCAN+rVV10's structures, with a value for each temperature. The spread is the range of the methods' logarithms. rev-vdW-DF2 and optB88-vdW are close kin, so their agreement shows little. Gases are ideal, with their translation, rigid rotation, symmetry number and spin. Calculated vibrations are r²SCAN+rVV10's harmonic ones, of the whole molecule and of the surface's light atoms that it engages. A small imaginary one counts as real, and any under 50 cm⁻¹ is raised to that. Estimated vibrations come from a rule of ours, which turns a gas's rigid motions into soft vibrations and is fitted to calculated ones, so their prefactors are only typical ones. On 919 calculated states, most of them outside that fit, it misses the free energy's thermal part by 12% on average (about 13-fold in a rate at 280 °C), and by far more with bulky ligands, so it's shifted to match a like calculated state where there is one. Every site is taken to cover 0.2 nm², to match the calculated one, to ignore its neighbours and to trap each molecule that strikes it while it's empty. Desorption follows from that by detailed balance. “At once” marks a constant over kT/h, about 10¹³ s⁻¹, where this theory fails and no spread is given. A reaction's rate is how fast an unreacted site is converted for good, if that were its only reaction. A product can fall back until its by-product leaves, or until a further step uses it up, which is assumed to take a second. Only the time that a site spends unreacted is counted, so a rate can exceed that step's. An H atom that splits off an arriving molecule on a metal is assumed not to return. The rate includes the wait for a molecule, so it can't exceed the collisions, and methods that all reach that limit may still differ on the barrier. Tunnelling, other conformers and a weakly bound molecule's free gliding are left out, so the spread isn't the whole error. These are single steps on an ideal face, and not rates of growth.", "celsius": [250, 400, 550], "pressures_Pa": {"precursor": 10, "co-reactant": 100}}, "surfaces": {"Mo(110)": {"is": "bare Mo(110)", "work_function_eV": {"r²SCAN+rVV10": 4.74}}, "crystalline HfO₂": {"is": "hydroxylated monoclinic HfO₂(-111), with 2.3 terminal OH and 2.3 bridging OH per nm²", "note": "A terminal OH can lean over to bridge two Hf at almost no change of energy, so an adsorbate can move it. On the like face of ZrO₂ every OH is bridging.", "slab's_band_edges_from_the_vacuum_eV": {"r²SCAN+rVV10": {"highest_filled": -7.01, "lowest_empty": -2.15}, "HSE06-D3(BJ)": {"highest_filled": -7.74, "lowest_empty": -1.76}}}}, "precursor_on_the_clean_surfaces": {"Mo(110)": {"cell": "1.12 nm², 64 atoms before the gas, 3×3 k-points and 540 eV", "doubts": ["Some of these results are doubtful; see the notes after them."], "whole_molecule": "No adsorbed state in which it stays whole is given.", "fastest_reaction_by_r²SCAN+rVV10_at_400_C": {"equation": "MoOCl₄ → MoOCl₃* + Cl*", "doubts": ["Some of these results are doubtful; see the notes after them."], "sort": "scission of its Mo–Cl bond", "bader_charge_of_the_gas's_atoms_at_its_end_e": -2.13, "reaction_energy_eV": {"r²SCAN+rVV10": -7.1, "rev-vdW-DF2": -6.48, "optB88-vdW": -6.42, "spread": "0.68 eV (10%)"}, "vibrations": "calculated", "notes_on_the_results": {"doubts": ["No barrier was found on the path to its product, so its rate is an upper limit."]}}, "other_reactions": [{"equation": "MoOCl₄ → MoCl₄* + O*", "doubts": ["Some of these results are doubtful; see the notes after them."], "r²SCAN+rVV10": {"top_eV": -6.28, "reaction_energy_eV": -8.04}, "notes_on_the_results": {"doubts": ["Its saddle is DFT's version of a proposed path's top, and wasn't joined to the reactants and the product, so a higher one may lie on the way.", "Its reaction energy is that of a lower form of the product, to which no way was calculated."]}}], "notes_on_the_results": {"doubts": ["No bound state of the whole molecule was found.", "The search for poses also met a reacted state (MoOCl₄ → MoOCl* + Cl* + Cl* + Cl*) at about -8.4 eV in r²SCAN+rVV10, below the bound molecule and every product on the surface that is given. No path to it is given, so the molecule may be held more firmly than these values and rates suggest."]}}}, "co_reactant_on_the_clean_surface": {"Mo(110)": {"cell": "1.12 nm², 64 atoms before the gas, 3×3 k-points and 510 eV", "whole_molecule": {"held_by": "2 bonds between its H and the face's Mo", "shortest_distances_Å": {"its H to the face's Mo": 1.88}, "its_most_stretched_bond": "H–H, by 17%", "bader_charge_of_the_bound_molecule_e": -0.17, "binding_energy_eV": {"r²SCAN+rVV10": -0.5, "rev-vdW-DF2": -0.4, "optB88-vdW": -0.35, "spread": "0.15 eV (30%)"}, "vibrations": "calculated", "desorption": {"log10_prefactor_per_second_at_400_C": 14.4, "log10_rate_constant_per_second": {"r²SCAN+rVV10": [10.2, 11.2, 11.7], "rev-vdW-DF2": [11.1, 11.9, 12.3], "optB88-vdW": [11.6, 12.3, 12.6], "spread": [1.4, 1.1, 0.9]}}}, "fastest_reaction_by_r²SCAN+rVV10_at_400_C": {"equation": "H₂ → H* + H*", "doubts": ["Some of these results are doubtful; see the notes after them."], "sort": "scission of its H–H bond", "lengths_at_its_top_Å": {"H–H, parting": 1.06}, "bader_charge_of_the_gas's_atoms_at_its_end_e": -0.98, "barrier_eV": {"r²SCAN+rVV10": 0.05, "rev-vdW-DF2": 0.07, "optB88-vdW": 0.08, "spread": "0.03 eV"}, "top_eV": {"r²SCAN+rVV10": -0.45, "rev-vdW-DF2": -0.34, "optB88-vdW": -0.27, "spread": "0.18 eV (40%)"}, "reaction_energy_eV": {"r²SCAN+rVV10": -1.62, "rev-vdW-DF2": -1.41, "optB88-vdW": -1.33, "spread": "0.29 eV (18%)"}, "vibrations": "calculated", "log10_prefactor_per_second_at_400_C": 13.0, "notes_on_the_results": {"doubts": ["By r²SCAN+rVV10 at 400 °C its H could return within a second, so its rate holds only if that H is carried off."]}}, "log10_rate_of_the_fastest_reaction_per_site_per_second": {"r²SCAN+rVV10": [6.2, 6.2, 6.1], "rev-vdW-DF2": [6.2, 6.1, 6.0], "optB88-vdW": [6.2, 6.0, 5.9], "spread": [0.0, 0.2, 0.2]}}}, "run_times": {"about": "Measured hours of all the calculations that this pair draws on, most of which other records share. A card is a GPU.", "programs": ["dft", "dft", "PET-MAD-S 1.6.0", "simple-dftd3 1.7"], "r²SCAN+rVV10": {"core_hours": 409.93, "card_hours": 0.03}, "rev-vdW-DF2": {"core_hours": 16.56}, "optB88-vdW": {"core_hours": 16.44}, "HSE06-D3(BJ)": {"core_hours": 43.46}, "ωB97M-V": {"core_hours": 113.47}, "searches, and other runs": {"core_hours": 142.86, "card_hours": 0.13}}}